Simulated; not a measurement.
{"formula": "Sc4HfGa5", "space_group": "P4/mmm", "property": "optical response and colour of a metal", "method": {"name": "r²SCAN", "program": "dft", "known_error": "In our tests on 21 metals, its reflectance near 633 nm missed the measured one by 4 percentage points in the median, but by 19 to 28 in copper, TiN and AuAl₂, and in an earlier test by 38 in VN."}, "notes": ["The spectrum is that of independent particles, without local fields or spin–orbit coupling. The free electrons' damping isn't calculated, but taken as 0.1 eV. The transitions between bands are smeared by 0.1 eV, and their lifetimes, which would smooth peaks and dips, are left out.", "A reflectance is a flat surface's at normal incidence, and the colour is that of its mirror reflection in daylight. They and ε are means over polarisations. The film is free-standing and has that mean ε, and the sunlight is AM1.5G. The sphere is far smaller than the wavelength, and a value for a range is a mean over photon energy. The dip is the lowest clear local minimum from 390 to 750 nm, and its place is only rough.", "These are the figures of the magnetic order that is given, and can change much with that order. The plasma energy and colour can be far off if the moments are false.", "The lowest plasmon is taken as the first energy at which ε₁ rises through zero with an ε₂ under 2, or under 5 if that zero is sharp. The strongest peak of energy loss can lie far higher. Over 8 eV ε₁ often grazes zero, so the plasmon can be many eV wide, and another zero could have counted. Its energy hasn't been tested against measurement."], "caution": "The crystal's structure or ground state is in some doubt; see the notes after the results.", "structure": {"cell": {"a": 3.043, "c": 19.925}, "sites": [["Sc", "2g", 0, 0, 0.1991], ["Sc", "2g", 0, 0, 0.4], ["Hf", "1a", 0, 0, 0], ["Ga", "1d", 0.5, 0.5, 0.5], ["Ga", "2h", 0.5, 0.5, 0.0992], ["Ga", "2h", 0.5, 0.5, 0.2999]], "relaxed_in": "r²SCAN", "starting_structure": "a calculated one from the Alexandria database"}, "values": {"unscreened_plasma_energy_of_free_electrons_eV": 4.29, "least_unscreened_plasma_energy_over_polarisations_eV": 3.29, "polarisation_of_plasmon_and_onset": "across c", "lowest_plasmon_eV": 14.58, "interband_onset_eV": null, "reflectance_percent": {"450 nm": 50, "550 nm": 50, "633 nm": 48, "650 nm": 48}, "permittivity_at_633_nm": {"ε1": 4.1, "ε2": 17}, "dip_in_reflectance": {"wavelength_nm": 610, "reflectance_percent": 47}, "interband_ε2": {"0.5 eV": 37, "0.75 eV": 29, "1 eV": 32, "1.25 eV": 22, "1.5 eV": 17, "2 eV": 17, "3 eV": 17, "5 eV": 12}, "colour_CIELAB": {"L*": 75, "a*": -1, "b*": -1, "C*": 2}, "sunlight_absorbed_by_an_opaque_piece_percent": 45, "daylight_through_a_10_nm_film_percent": 24, "width_of_hyperbolic_range_eV": 0.0, "absorption_of_a_small_sphere_in_water_um2_per_um3": {"400 to 700 nm": 13, "700 to 1350 nm": 6.8}, "mean_interband_ε2_from_800_to_2500_nm": 27}, "ground_state": {"method": "r²SCAN", "program": "dft", "energy_above_hull_meV_per_atom": 72, "magnetic_order": "antiferromagnetic", "kind_of_order_is_decided_in_this_method": false}, "notes_on_the_results": {"notes": ["The free electrons' plasma energy is 4.29 eV (4.7 across c and 3.3 along c). The plasmon is given for light polarised across c, where the crystal conducts best. That polarisation's ε₁ first rises through zero at 1.57 eV, but with an ε₂ of 18 that is too damped to count as a plasmon. The lowest zero that is sharp, or has little loss, is the plasmon at 14.58 eV.", "For light polarised across c, the ε₂ of the transitions between bands is already over 1 at 0.3 eV, the lowest energy that is looked at, so no onset is given. A clear window, in which it stays under 1 just above the plasmon, is looked for only where the plasmon lies under 5 eV.", "At 633 nm, depending on the polarisation, it reflects 49% across c and 46% along c, a contrast of 3 points.", "The absorption of a small sphere of it in water has no strong, clear peak between 0.5 and 5 eV, but rises to 43 μm² per μm³ by 5 eV. The sphere's plasmon needs ε₁ near −3.5 and a small ε₂.", "From 4.04 eV to 5.81 eV, ε₁ is negative for one polarisation and positive for another, and that is the widest of several such stretches. But to count as hyperbolic it has to be larger in size than ε₂ in both, and no such range is 0.05 eV wide. Within that stretch it comes nearest at 5.24 eV, where ε is −4.9 + 11i across c and 1.0 + 8.9i along c.", "The remaining notes are on the crystal's structure and ground state.", "The magnetic order is undecided, since the lowest states are too close to rank with confidence. DFT often gives a metal weak moments that the real one lacks, so this one's may not be real."]}, "run_times": {"this_property": ["r²SCAN single point with independent-particle optics (10 atoms, 512 k-points, 128-point k-mesh for the optics, 150 bands, k·p interpolation between the k-points, spin-polarised): 89 s on 16 vCPUs (AMD EPYC)."]}}